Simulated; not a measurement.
{"material": "amorphous ZnSnO₃", "defect": "C in place of O", "method": "These results are calculated by density functional theory, in the hybrid HSE06 unless a key names another functional. The film is modelled by 6 periodic cells, with no surface, which were chosen from 8 for a low energy and a wide gap. First the learned potential PET-MAD-S 1.6 quenched them from the melt at about 60 K/ps, with springs to keep hot anions from pairing. r²SCAN then aged each by keeping whichever of over 100 local disturbances lowered it, and r²SCAN+rVV10 relaxed it to zero stress. Plain r²SCAN then relaxed its atoms once more. Each site is a random O atom of a cell. The film only relaxes about the defect, and isn't melted or annealed with it, so an impurity that was there during growth may be bonded otherwise. Our plane-wave PAW DFT code relaxed each charge at fixed volume and spin, first in r²SCAN (500 eV) from distorted starts and from the neighbouring charges' structures, and then in HSE06 (450 eV) from the best of those, at the k-point (¼, ¼, ¼), with Γ too for the band edges. Spin–orbit coupling and zero-point motion are left out. Charged cells have Kumagai and Oba's correction, and vertical levels that of Gake et al., both in our own code, with the film's dielectric constants from perturbation theory in r²SCAN, at Γ in one to three of its cells.", "known_error": "In our tests, mostly on vacancies, H and main-group guests in oxides and nitrides, a site's thermodynamic level in HSE06 moved by 0.05 eV in VASP at the same structures (root mean square), by 0.2 in a cell four times as large, and by 0.2 with 60% more starts, which moved a mean of six sites by 0.1. Most hardly moved, and a few by 1 eV or more. Those starts moved HSE06's vertical levels by 0.4 eV, and formation energies in both HSE06 and r²SCAN by 0.2, apart from two sites in Si₃N₄. Where we compared them, HSE06's gaps of such cells lay from about 1.5 eV under measured ones (SiO₂ and AlN) to about 1 over (Nb₂O₅), so whether a level near an edge is in a real film's gap isn't settled.", "check_against_measurements": "In HSE06, eleven vertical levels in amorphous oxides were 0.9 eV from measured absorption, photoemission and detrapping energies (root mean square), which misses our bar of 0.6, though an absorption also has the attraction that these leave out. The error in a change was 1.2 eV, against 2.1 for predicting none. HSE06's thermodynamic levels in two silicate glasses failed against redox potentials in melts: under 80% of pairs were in order, and changes were worse than predicting none. A melt compensates each charge and these cells don't, and the errors follow the defect's charge, by about 1 eV for each unit.", "definitions": "A level is the Fermi level at which two relaxed charges are equal in energy, whatever barrier lies between them. A vertical level keeps the atoms of its first charge, and has no attraction between electron and hole. Each method's edges are its own highest filled and lowest empty levels of the same cell with nothing added. They can be tail states, and they and the film's own traps can lie on the miscoordinated atoms that a fast quench leaves. U is the level at which a charge gains an electron less that at which it loses one. It is given only at sites where every carrier is on or beside the defect, so its mean needn't be the difference of the mean levels. A carrier counts as spread if under about half of it lies in a sphere of 15 atoms' volume. So small a cell can't hold a shallow, hydrogen-like state. A state with no unpaired electron is spin-restricted. Each method has its own state of each charge, which is the lowest that it found, except that one with a spread carrier has to be 0.7 eV lower to count, and one with a carrier trapped elsewhere 0.5 eV. Charges that weren't tried can be lower, as the film itself can trap further carriers. A bond is any contact within 0.45 Å of the covalent radii's sum that no third atom bridges at over 80°. Formation energies have the Fermi level at the method's own valence edge, and exchange atoms with graphite and O₂ molecules. They leave out what the glass itself gained, where undoing the defect shows a gain.", "charges_tried": ["+2", "+1", "0", "−1", "−2"], "sites": 6, "levels": [{"charges": "+2/+1", "above_valence_edge_in_hse06_ev": {"mean": 2.91, "standard_deviation": 0.22, "sites": 3}, "below_conduction_edge_in_hse06_ev": {"mean": -0.36, "standard_deviation": 0.13, "sites": 3}, "above_valence_edge_by_site_in_hse06_ev": [null, null, 2.79, 2.78, null, 3.16], "above_valence_edge_where_all_carriers_are_on_or_beside_the_defect_in_hse06_ev": {"mean": 2.98, "standard_deviation": 0.26, "sites": 2}, "above_valence_edge_in_r2scan_ev": {"mean": 1.91, "standard_deviation": 0.09, "sites": 3}, "notes_on_hse06": ["At 3 of the 6 sites there is no value, as a carrier is spread over the cell at charge +1.", "At 3 of the 6 sites it lies above the conduction edge, so charge +1 is at best metastable.", "At 1 of the 6 sites a carrier lies mainly on the film's atoms beyond the defect's first neighbours at charge +2 and +1, in a trap that the film has anyway or that the defect made."]}, {"charges": "+1/0", "above_valence_edge_in_hse06_ev": {"mean": 2.52, "standard_deviation": 0.14, "sites": 3}, "below_conduction_edge_in_hse06_ev": {"mean": 0.03, "standard_deviation": 0.13, "sites": 3}, "above_valence_edge_by_site_in_hse06_ev": [null, null, 2.36, 2.61, null, 2.59], "above_valence_edge_where_all_carriers_are_on_or_beside_the_defect_in_hse06_ev": {"mean": 2.48, "standard_deviation": 0.16, "sites": 2}, "above_valence_edge_in_r2scan_ev": {"mean": 1.64, "standard_deviation": 0.14, "sites": 3}, "notes_on_hse06": ["At 3 of the 6 sites there is no value, as a carrier is spread over the cell at charge +1.", "At 2 of the 6 sites neither charge is the lowest anywhere in the gap.", "At 1 of the 6 sites it lies above the conduction edge, so charge 0 is at best metastable.", "At 1 of the 6 sites a carrier lies mainly on the film's atoms beyond the defect's first neighbours at charge +1 and 0, in a trap that the film has anyway or that the defect made."]}, {"charges": "0/−1", "above_valence_edge_in_hse06_ev": {"mean": 3.18, "standard_deviation": 0.48, "sites": 5}, "below_conduction_edge_in_hse06_ev": {"mean": -0.68, "standard_deviation": 0.5, "sites": 5}, "above_valence_edge_by_site_in_hse06_ev": [3.05, 2.72, null, 4.0, 3.09, 3.04], "above_valence_edge_where_all_carriers_are_on_or_beside_the_defect_in_hse06_ev": {"mean": 2.98, "standard_deviation": 0.17, "sites": 4}, "above_valence_edge_in_r2scan_ev": {"mean": 2.09, "standard_deviation": 0.52, "sites": 5}, "notes_on_hse06": ["At 5 of the 6 sites it lies above the conduction edge, so charge −1 is at best metastable.", "At 1 of the 6 sites there is no value, as a carrier is spread over the cell at charge −1.", "At 1 of the 6 sites a carrier lies mainly on the film's atoms beyond the defect's first neighbours at charge 0, in a trap that the film has anyway or that the defect made."]}, {"charges": "−1/−2", "above_valence_edge_in_hse06_ev": {"mean": 2.58, "standard_deviation": 0.4, "sites": 5}, "below_conduction_edge_in_hse06_ev": {"mean": -0.08, "standard_deviation": 0.34, "sites": 5}, "above_valence_edge_by_site_in_hse06_ev": [2.22, 2.41, null, 2.28, 2.83, 3.16], "above_valence_edge_in_r2scan_ev": {"mean": 1.72, "standard_deviation": 0.35, "sites": 5}, "notes_on_hse06": ["At 3 of the 6 sites neither charge is the lowest anywhere in the gap.", "At 2 of the 6 sites it lies above the conduction edge, so charge −2 is at best metastable.", "At 1 of the 6 sites there is no value, as a carrier is spread over the cell at charge −1 and −2."]}, {"charges": "+2/0", "above_valence_edge_in_hse06_ev": {"mean": 2.89, "standard_deviation": 0.23, "sites": 6}, "below_conduction_edge_in_hse06_ev": {"mean": -0.39, "standard_deviation": 0.27, "sites": 6}, "above_valence_edge_by_site_in_hse06_ev": [2.96, 3.07, 2.58, 2.69, 3.19, 2.88], "above_valence_edge_where_all_carriers_are_on_or_beside_the_defect_in_hse06_ev": {"mean": 2.9, "standard_deviation": 0.25, "sites": 4}, "above_valence_edge_in_r2scan_ev": {"mean": 1.92, "standard_deviation": 0.19, "sites": 6}, "notes_on_hse06": ["At all 6 sites it lies above the conduction edge, so charge 0 is at best metastable.", "At 1 of the 6 sites a carrier lies mainly on the film's atoms beyond the defect's first neighbours at charge +2, in a trap that the film has anyway or that the defect made.", "At 1 of the 6 sites a carrier lies mainly on the film's atoms beyond the defect's first neighbours at charge +2 and 0, in a trap that the film has anyway or that the defect made."]}, {"charges": "0/−2", "above_valence_edge_in_hse06_ev": {"mean": 2.88, "standard_deviation": 0.27, "sites": 5}, "below_conduction_edge_in_hse06_ev": {"mean": -0.38, "standard_deviation": 0.24, "sites": 5}, "above_valence_edge_by_site_in_hse06_ev": [2.63, 2.57, null, 3.14, 2.96, 3.1], "above_valence_edge_where_all_carriers_are_on_or_beside_the_defect_in_hse06_ev": {"mean": 2.82, "standard_deviation": 0.26, "sites": 4}, "above_valence_edge_in_r2scan_ev": {"mean": 1.91, "standard_deviation": 0.28, "sites": 5}, "notes_on_hse06": ["At 5 of the 6 sites it lies above the conduction edge, so charge −2 is at best metastable.", "At 1 of the 6 sites there is no value, as a carrier is spread over the cell at charge −2.", "At 1 of the 6 sites a carrier lies mainly on the film's atoms beyond the defect's first neighbours at charge 0, in a trap that the film has anyway or that the defect made."]}], "vertical_levels": [{"from_charge": "+1", "to_charge": "+2", "above_valence_edge_in_hse06_ev": {"mean": 1.29, "standard_deviation": 0.53, "sites": 2}, "below_conduction_edge_in_hse06_ev": {"mean": 1.29, "standard_deviation": 0.64, "sites": 2}, "above_valence_edge_by_site_in_hse06_ev": [null, null, 1.66, null, null, 0.92], "notes_on_hse06": ["At 4 of the 6 sites there is no value, as a carrier lay away from the defect, the orbital nearest the gap wasn't the defect's, the changed state wasn't found on it, or a calculation failed. The mean leaves such sites out."]}, {"from_charge": "0", "to_charge": "+1", "above_valence_edge_in_hse06_ev": {"mean": 0.79, "standard_deviation": 0.3, "sites": 5}, "below_conduction_edge_in_hse06_ev": {"mean": 1.72, "standard_deviation": 0.33, "sites": 5}, "above_valence_edge_by_site_in_hse06_ev": [0.61, 0.59, 1.29, null, 0.85, 0.61], "notes_on_hse06": ["At 1 of the 6 sites there is no value, as a carrier lay away from the defect, the orbital nearest the gap wasn't the defect's, the changed state wasn't found on it, or a calculation failed. The mean leaves such sites out."]}, {"from_charge": "−1", "to_charge": "0", "above_valence_edge_in_hse06_ev": {"mean": 0.79, "standard_deviation": 0.28, "sites": 3}, "below_conduction_edge_in_hse06_ev": {"mean": 1.71, "standard_deviation": 0.28, "sites": 3}, "above_valence_edge_by_site_in_hse06_ev": [0.49, null, null, null, 1.05, 0.85], "notes_on_hse06": ["At 3 of the 6 sites there is no value, as a carrier lay away from the defect, the orbital nearest the gap wasn't the defect's, the changed state wasn't found on it, or a calculation failed. The mean leaves such sites out."]}, {"from_charge": "−1", "to_charge": "−2", "above_valence_edge_in_hse06_ev": {"mean": 3.25, "standard_deviation": 0.24, "sites": 2}, "below_conduction_edge_in_hse06_ev": {"mean": -0.75, "standard_deviation": 0.23, "sites": 2}, "above_valence_edge_by_site_in_hse06_ev": [null, 3.43, null, 3.08, null, null], "notes_on_hse06": ["At 4 of the 6 sites there is no value, as a carrier lay away from the defect, the orbital nearest the gap wasn't the defect's, the changed state wasn't found on it, or a calculation failed. The mean leaves such sites out.", "At 2 of the 6 sites it lies within the conduction band."]}, {"from_charge": "−2", "to_charge": "−1", "above_valence_edge_in_hse06_ev": {"mean": 1.42, "standard_deviation": 0.23, "sites": 5}, "below_conduction_edge_in_hse06_ev": {"mean": 1.08, "standard_deviation": 0.15, "sites": 5}, "above_valence_edge_by_site_in_hse06_ev": [1.06, 1.49, null, 1.46, 1.4, 1.68], "notes_on_hse06": ["At 1 of the 6 sites there is no value, as a carrier lay away from the defect, the orbital nearest the gap wasn't the defect's, the changed state wasn't found on it, or a calculation failed. The mean leaves such sites out."]}], "u_by_charge_in_hse06_ev": {"+1": {"mean": -0.5, "standard_deviation": 0.1, "sites": 2}, "0": {"mean": 0.45, "sites": 1}, "−1": {"mean": -0.32, "standard_deviation": 0.39, "sites": 4}}, "states_in_hse06": [{"charge": "+2", "sites_by_where_its_carriers_lie": {"on or beside the defect": 4, "some trapped elsewhere in the film": 2}, "sites_where_it_is_the_lowest_of_the_charges_tried_somewhere_in_the_gap": 6, "sites_by_unpaired_electrons": {"0": 6}, "sites_with_a_new_bond_between_anions": {"C–O": 6}, "the_guests_spin_and_bonds_are_of": "the 4 of these sites with no carrier elsewhere", "bonds_of_the_added_C": {"O": {"mean_number": 1.8, "mean_length_angstrom": 1.31}, "Sn": {"mean_number": 1.0, "mean_length_angstrom": 2.18}, "Zn": {"mean_number": 0.5, "mean_length_angstrom": 1.96}}, "formation_energy_in_r2scan_ev": {"mean": 2.32, "standard_deviation": 0.46, "sites": 6}}, {"charge": "+1", "sites_by_where_its_carriers_lie": {"some spread over the cell": 3, "on or beside the defect": 2, "some trapped elsewhere in the film": 1}, "sites_where_it_is_the_lowest_of_the_charges_tried_somewhere_in_the_gap": 0, "sites_by_unpaired_electrons": {"1": 3}, "sites_by_element_with_most_spin": {"C": 2, "Sn": 1}, "sites_with_a_new_bond_between_anions": {"C–O": 3}, "the_guests_spin_and_bonds_are_of": "the 2 of these sites with no carrier elsewhere", "spin_on_the_added_C_where_the_state_has_unpaired_electrons": {"mean": 0.57, "standard_deviation": 0.2, "sites": 2}, "bonds_of_the_added_C": {"Sn": {"mean_number": 1.5, "mean_length_angstrom": 2.16}, "O": {"mean_number": 1.0, "mean_length_angstrom": 1.34}, "Zn": {"mean_number": 1.0, "mean_length_angstrom": 2.06}}, "formation_energy_in_r2scan_ev": {"mean": 4.19, "standard_deviation": 0.6, "sites": 3}}, {"charge": "0", "sites_by_where_its_carriers_lie": {"on or beside the defect": 5, "some trapped elsewhere in the film": 1}, "sites_where_it_is_the_lowest_of_the_charges_tried_somewhere_in_the_gap": 0, "sites_by_unpaired_electrons": {"0": 6}, "sites_with_a_new_bond_between_anions": {"C–O": 6}, "the_guests_spin_and_bonds_are_of": "the 5 of these sites with no carrier elsewhere", "bonds_of_the_added_C": {"Sn": {"mean_number": 2.0, "mean_length_angstrom": 2.14}, "O": {"mean_number": 1.0, "mean_length_angstrom": 1.46}, "Zn": {"mean_number": 1.0, "mean_length_angstrom": 1.98}}, "formation_energy_in_r2scan_ev": {"mean": 6.16, "standard_deviation": 0.5, "sites": 6}}, {"charge": "−1", "sites_by_where_its_carriers_lie": {"on or beside the defect": 5, "some spread over the cell": 1}, "sites_where_it_is_the_lowest_of_the_charges_tried_somewhere_in_the_gap": 0, "sites_by_unpaired_electrons": {"1": 5}, "sites_by_element_with_most_spin": {"C": 5}, "spin_on_the_added_C_where_the_state_has_unpaired_electrons": {"mean": 0.77, "standard_deviation": 0.08, "sites": 5}, "bonds_of_the_added_C": {"Sn": {"mean_number": 2.2, "mean_length_angstrom": 2.1}, "Zn": {"mean_number": 1.2, "mean_length_angstrom": 2.02}}, "formation_energy_in_r2scan_ev": {"mean": 8.27, "standard_deviation": 0.15, "sites": 5}}, {"charge": "−2", "sites_by_where_its_carriers_lie": {"on or beside the defect": 5, "some spread over the cell": 1}, "sites_where_it_is_the_lowest_of_the_charges_tried_somewhere_in_the_gap": 0, "sites_by_unpaired_electrons": {"0": 5}, "bonds_of_the_added_C": {"Sn": {"mean_number": 2.6, "mean_length_angstrom": 2.11}, "Zn": {"mean_number": 1.4, "mean_length_angstrom": 1.96}}, "formation_energy_in_r2scan_ev": {"mean": 10.0, "standard_deviation": 0.34, "sites": 5}}], "film": {"cells": 6, "atoms_in_a_cell": {"O": 63, "Sn": 21, "Zn": 21}, "atoms_of_all_its_cells_by_number_of_bonds_in_r2scan": {"O": {"2": 3, "3": 251, "4": 124}, "Sn": {"4": 1, "5": 35, "6": 90}, "Zn": {"3": 5, "4": 87, "5": 31, "6": 3}}, "density_in_r2scan_rvv10_g_per_cm3": 6.31, "static_dielectric_constant_in_r2scan": 15.21, "electronic_dielectric_constant_in_r2scan": 4.31, "gap_in_hse06_ev": 2.5, "gap_in_r2scan_ev": 1.29, "cells_found_to_trap_one_hole_stably_with_nothing_added_in_hse06": "6 of 6", "level_of_that_hole_above_valence_edge_in_hse06_ev": {"mean": 0.72, "standard_deviation": 0.16, "sites": 6}, "cells_found_to_trap_one_electron_stably_with_nothing_added_in_hse06": "0 of 6"}, "run_times": ["a batch of r²SCAN relaxations in our DFT code, 172 runs (105 atoms): 14 to 1,136 s each on 16 vCPUs (AMD EPYC, Intel Xeon).", "a batch of r²SCAN single points in our DFT code, 6 runs (105 atoms): 11 to 14 s each on 16 vCPUs (AMD EPYC).", "a batch of HSE06 relaxations in our DFT code, 47 runs (2 to 105 atoms): 22 to 1,478 s each on 16 vCPUs (AMD EPYC).", "a batch of HSE06 single points in our DFT code, 12 runs (105 atoms): 33 to 992 s each on 16 vCPUs (AMD EPYC)."]}